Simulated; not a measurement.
{"property": "core-level binding energies and their shifts (XPS)", "surface": "bare monoclinic ZrO₂(-111)", "species": "SOCl2 (thionyl chloride), after a reaction on the surface. It is split into ClOS (bonded to the surface's O and Zr) and Cl (bonded to the surface's Zr). Within the adsorbate 1 S–Cl bond opened.", "structure_from": "r²SCAN+rVV10 in our DFT code relaxed it, after a search with a learned potential. That search was for the whole adsorbate and met this product on the way, so other products may lie lower, and the barrier to it wasn't calculated. In that functional it lies at -3.22 eV from the clean slab and the free adsorbate.", "series": ["Core levels of the products of the adsorption of chlorinating gases on bare monoclinic ZrO₂(-111), changing the gas", "Core levels of the products of the adsorption of compounds of S on bare monoclinic ZrO₂(-111), changing the ligands", "Core levels of the products of the adsorption of SOCl2 on bare oxides, changing the oxide"], "slab": "The slab was cut from the bulk crystal, with 3 trilayers, of which the lowest is held. Its back is bare and relaxed. Here its cell has 73 O, 36 Zr, S and 2 Cl in all, on 1.33 nm², which makes 0.75 of the added species per nm².", "definition": "A binding energy is the energy that takes one electron out of that atom's core shell, with the other electrons relaxed and the nuclei held, as in the main line of an X-ray photoelectron spectrum (XPS). It counts from the clean face's vacuum level, with the substrate's own lines held where they are on the clean face, as spectra are aligned in practice. A measured spectrum counts from the sample's Fermi level, and so lies several eV lower, so it's the distances between the lines here, the substrate's included, that compare with one. A shift is this line less the other, so that a positive one is a higher binding energy. Its initial-state part is the change in the depth of the shell's Kohn–Sham level without a hole, and its final-state part is the rest, which is negative where the hole is better screened. Satellites, multiplets and vibrations are left out.", "method": "Plane-wave PAW DFT in VASP 6.6.1, in r²SCAN, HSE06 and PBEsol, all on that one structure, with a cutoff of 450 eV, real-space projectors, Gaussian smearing of 0.05 eV, the Γ point, and the Coulomb kernel cut off across the vacuum. The PAW files are O, Zr_sv, S_GW and Cl_GW. Each energy is the difference of two self-consistent total energies, with and without the hole (ΔSCF). The hole is spherical and has no spin, and the rest of the core is frozen. The runs have no spin. The electron leaves the slab. Our own classical correction turns the thin slab, with a hole in every cell, into a thick solid with one hole. It treats the hole as a charge in a layered dielectric (after Komsa and Pasquarello, Phys. Rev. Lett. 110, 095505, 2013), whose permittivity is the slab's own answer to a field in r²SCAN. With a hole the bands' fillings are held, with few or no empty bands, so VASP's warnings of too few bands and of their order are expected. The energy is minimised until a step gains under 3 meV, or for at most 16 steps (twice, if those still gain over 30), in PBEsol from the ground state's orbitals, and then in each other functional from the last one's. That aims at the state which grows out of the ground state, though where the hole pulls an empty level down, electrons can drift into it. Charges are Bader's, from critic2, and count the hole's own. They're only a rough guide to a shift, since a hole makes its atom's basin swell, and the border between two atoms of one element moves easily. So a species' gain of Bader electrons overstates what the hole draws from the slab, most of all where its atom is bonded to the surface. A bond here is a distance within about 0.4 Å of the sum of two covalent radii.", "scale": "The calculation gives only differences, so each functional is made to match one measured line of each element, which no shift depends on: Cl 2p3/2 at 207.39 eV in HCl gas (as given by Beach, 1985); S 2p3/2 at 170.2 eV in H2S gas (as given by Jolly, 1980); O 1s at 539.9 eV in H2O gas (as given by Ozaki et al., 2016); Zr 3d5/2 at 178.8 eV from the Fermi level in zirconium (as given by the X-Ray Data Booklet), with HSE06 made to match r²SCAN on ZrCl4 gas instead. ", "known_errors": "Our lab check was on OH, water and small molecules on oxides, half of them on TiO₂. r²SCAN missed 14 measured shifts between two lines of one element in one sample by 0.30 eV on average, or 11% of their mean size (HSE06 by 0.31 eV and PBEsol by 0.29 eV), and by 1.1 at most, and had the right sign in 14 of the 14 of 0.2 eV or more. It missed 4 distances between lines of unlike elements by 0.34 eV on average, or 0.16% (HSE06 by 0.26 eV and PBEsol by 0.53 eV), and by 0.5 at most. That met our own marks. It had no case like this one, with such a species on this sort of substrate, so these values' errors may be larger. A transition metal's own line in a compound is less sure: r²SCAN missed 6 measured shifts of Ti, Cr, Fe and Co between gases by 0.45 eV on average, or 18% (HSE06 by 0.30 eV). The scale of Zr is set in a metallic crystal, and carries over to other materials less well. On such scales r²SCAN's binding energies of gases were off from measurements by -0.1 to +0.1 eV for Sn, -1.2 to -0.3 eV for Ti, -1.1 to -0.3 eV for Cr, +0.3 to +0.4 eV for Fe and +0.2 to +0.9 eV for Co (at most 0.3%), and no other element was tested. A distance between such a line and another element's has that error too, and shifts between like compounds should be surer. On the molecules by which we chose the PAW files, r²SCAN's shifts differed on average from those of all-electron PySCF, whose whole core relaxes, by 0.09 eV for Cl (3%; 7 molecules; 0.03 eV in the final-state part alone), 0.29 eV for S (6%; 6 molecules; 0.05 eV in the final-state part alone), 0.03 eV for O (2%; 8 molecules; 0.05 eV in the final-state part alone) and 0.05 eV for Zr (2%; 4 molecules; 0.05 eV in the final-state part alone). In tests on a few insulators and semiconductors, a line moved by 0.03 eV on average and 0.16 at most with the holes twice as far apart, at the same coverage (21 holes, in PBEsol); by 0.03 eV on average and 0.10 at most with a thicker slab (9 holes, in PBEsol); by 0.01 eV on average and 0.08 at most with a finer k-mesh (15 holes, in PBEsol); by 0.03 eV on average and 0.13 at most with a cutoff of 600 eV and exact projectors (9 holes, in r²SCAN). Between our thin slabs of one compound, the distance of the substrate's own lines from each other varies by up to about 0.4 eV (0.7 in SrTiO₃). No shift of a surface species from a free molecule was checked against measurements, and such a one also has the error of the face's vacuum level. The lines are for this coverage, and include the field of the species in the other cells. In three PBEsol tests outside metals, a quarter of the coverage moved a line by 0.14 to 0.37 eV, or 14 to 27% of the species' change to the vacuum level. A line also depends on its structure: bonds 0.02 Å shorter moved one molecule's Hf 4f by 0.22 eV.", "substrate": {"about": "Its own lines are of a hole on one atom near the clean slab's middle, which is only 4 Å under its outermost atoms, moved by their initial-state shifts to the mean of that element's atoms there.", "binding_energy_eV": {"Zr 3d5/2": {"r²SCAN": 186.73, "HSE06": 186.76, "PBEsol": 186.43}, "O 1s": {"r²SCAN": 535.15, "HSE06": 535.18, "PBEsol": 535.34}}, "standard_deviation_of_those_atoms'_levels_in_r²SCAN_eV": {"Zr": 0.09, "O": 0.29}, "electronic_permittivity_in_the_slab's_middle_in_r²SCAN": 4.9, "change_of_the_vacuum_level_from_the_clean_face's_in_r²SCAN_eV": 0.25}, "lines": [{"line": "Cl 2p3/2", "atom": "Cl1", "which_is": "Cl, bonded to 2 Zr of the surface", "atoms_like_it_with_itself": 1, "bond_lengths_ang": {"surface Zr": [2.66, 3.03]}, "height_over_the_clean_face's_outermost_heavy_atom_ang": 1.0, "binding_energy_eV": {"r²SCAN": 203.32, "HSE06": 203.35, "PBEsol": 203.41}, "shifts": [{"from": "free SOCl2's Cl bonded to S", "eV": {"r²SCAN": -3.1, "HSE06": -3.1, "PBEsol": -3.02}, "initial-state_part_in_r²SCAN_eV": -1.65, "final-state_part_in_r²SCAN_eV": -1.45}], "in_r²SCAN": {"bader_charge_without_and_with_the_hole_e": [-0.68, 0.01], "species'_gain_of_bader_electrons_with_the_hole": 0.24, "correction_for_the_hole's_images_already_included_eV": 2.38}}, {"line": "S 2p3/2", "atom": "S2", "which_is": "S in ClOS, bonded to O and Cl, and to O of the surface", "atoms_like_it_with_itself": 1, "bond_lengths_ang": {"O": [1.46], "Cl": [2.38], "surface O": [1.52]}, "height_over_the_clean_face's_outermost_heavy_atom_ang": 1.4, "doubt": "Its energy was slow to settle, probably as electrons drifted into a level that the hole pulls down. So every functional's value may include some or all of that transfer, and a measured line may be split, or lie higher. ", "binding_energy_eV": {"r²SCAN": 172.44, "HSE06": 172.94, "PBEsol": 172.15}, "shifts": [{"from": "free SOCl2's S bonded to O and 2 Cl", "eV": {"r²SCAN": -1.96, "HSE06": -1.64, "PBEsol": -2.01}, "initial-state_part_in_r²SCAN_eV": 0.03, "final-state_part_in_r²SCAN_eV": -1.99}], "in_r²SCAN": {"bader_charge_without_and_with_the_hole_e": [2.24, 1.8], "species'_gain_of_bader_electrons_with_the_hole": 0.76, "correction_for_the_hole's_images_already_included_eV": 2.37}}, {"line": "O 1s", "atom": "O3", "which_is": "O in ClOS, bonded to S, and to Zr of the surface", "atoms_like_it_with_itself": 1, "bond_lengths_ang": {"S": [1.46], "surface Zr": [2.43]}, "height_over_the_clean_face's_outermost_heavy_atom_ang": 1.0, "binding_energy_eV": {"r²SCAN": 537.59, "HSE06": 537.68, "PBEsol": 537.58}, "shifts": [{"from": "the substrate's own line", "eV": {"r²SCAN": 2.44, "HSE06": 2.5, "PBEsol": 2.24}, "initial-state_part_in_r²SCAN_eV": 1.83, "final-state_part_in_r²SCAN_eV": 0.61}, {"from": "free SOCl2's O bonded to S", "eV": {"r²SCAN": -1.55, "HSE06": -1.39, "PBEsol": -1.62}, "initial-state_part_in_r²SCAN_eV": 0.06, "final-state_part_in_r²SCAN_eV": -1.61}], "in_r²SCAN": {"bader_charge_without_and_with_the_hole_e": [-1.26, -0.76], "species'_gain_of_bader_electrons_with_the_hole": 0.31, "correction_for_the_hole's_images_already_included_eV": 2.42}}, {"line": "Cl 2p3/2", "atom": "Cl4", "which_is": "Cl in ClOS, bonded to S, and to Zr of the surface", "atoms_like_it_with_itself": 1, "bond_lengths_ang": {"S": [2.38], "surface Zr": [2.76]}, "height_over_the_clean_face's_outermost_heavy_atom_ang": 1.8, "binding_energy_eV": {"r²SCAN": 203.93, "HSE06": 204.02, "PBEsol": 203.95}, "shifts": [{"from": "free SOCl2's Cl bonded to S", "eV": {"r²SCAN": -2.5, "HSE06": -2.43, "PBEsol": -2.48}, "initial-state_part_in_r²SCAN_eV": -0.81, "final-state_part_in_r²SCAN_eV": -1.69}], "in_r²SCAN": {"bader_charge_without_and_with_the_hole_e": [-0.46, 0.09], "species'_gain_of_bader_electrons_with_the_hole": 0.27, "correction_for_the_hole's_images_already_included_eV": 2.49}}, {"line": "Zr 3d5/2", "atom": "Zr5", "which_is": "surface Zr bonded to 6 O, and to Cl of the species", "atoms_like_it_with_itself": 3, "bond_lengths_ang": {"O": [2.04, 2.13, 2.17, 2.18, 2.19, 2.21], "species Cl": [2.66]}, "height_over_the_clean_face's_outermost_heavy_atom_ang": -1.3, "binding_energy_eV": {"r²SCAN": 186.8, "HSE06": 186.82, "PBEsol": 186.48}, "shifts": [{"from": "the substrate's own line", "eV": {"r²SCAN": 0.07, "HSE06": 0.06, "PBEsol": 0.06}, "initial-state_part_in_r²SCAN_eV": 0.06, "final-state_part_in_r²SCAN_eV": 0.01}], "in_r²SCAN": {"bader_charge_without_and_with_the_hole_e": [2.63, 2.66], "range_of_the_like_atoms'_initial-state_shifts_from_this_one_eV": [-0.18, 0.22], "correction_for_the_hole's_images_already_included_eV": 2.16}}, {"line": "O 1s", "atom": "O6", "which_is": "surface O bonded to 2 Zr, and to S of the species", "atoms_like_it_with_itself": 1, "bond_lengths_ang": {"Zr": [2.27, 2.45], "species S": [1.52]}, "height_over_the_clean_face's_outermost_heavy_atom_ang": 0.2, "binding_energy_eV": {"r²SCAN": 537.76, "HSE06": 537.84, "PBEsol": 537.75}, "shifts": [{"from": "the substrate's own line", "eV": {"r²SCAN": 2.61, "HSE06": 2.67, "PBEsol": 2.41}, "initial-state_part_in_r²SCAN_eV": 1.91, "final-state_part_in_r²SCAN_eV": 0.7}], "in_r²SCAN": {"bader_charge_without_and_with_the_hole_e": [-1.35, -0.81], "correction_for_the_hole's_images_already_included_eV": 2.38}}, {"line": "Zr 3d5/2", "atom": "Zr7", "which_is": "surface Zr bonded to 6 O, and to O of the species", "atoms_like_it_with_itself": 1, "bond_lengths_ang": {"O": [2.06, 2.1, 2.11, 2.18, 2.22, 2.26], "species O": [2.43]}, "height_over_the_clean_face's_outermost_heavy_atom_ang": -1.1, "binding_energy_eV": {"r²SCAN": 186.93, "HSE06": 186.99, "PBEsol": 186.62}, "shifts": [{"from": "the substrate's own line", "eV": {"r²SCAN": 0.2, "HSE06": 0.22, "PBEsol": 0.19}, "initial-state_part_in_r²SCAN_eV": 0.16, "final-state_part_in_r²SCAN_eV": 0.04}], "in_r²SCAN": {"bader_charge_without_and_with_the_hole_e": [2.67, 2.71], "correction_for_the_hole's_images_already_included_eV": 2.16}}], "agreement_of_the_functionals": {"shifts_whose_sign_they_agree_on": 7, "shifts_whose_sign_they_disagree_on": 0, "other_shifts_within_0.1_eV_of_zero_in_one_or_more": 1, "their_mean_span": "0.17 eV, or 9% of the shifts' mean size"}, "clean_face's_top_atoms'_binding_energies_in_r²SCAN_eV": ["O bonded to 2 Zr, 0.0 Å deep: 534.21", "Zr bonded to 6 O, 1.4 Å deep: 186.75", "O bonded to 3 Zr, 0.4 Å deep: 534.88", "Zr bonded to 7 O, 1.4 Å deep: 186.50", "O bonded to 4 Zr, 2.1 Å deep: 535.05", "O bonded to 3 Zr, 0.9 Å deep: 534.73", "O bonded to 3 Zr, 2.5 Å deep: 534.99"], "structure": {"about": "In Å, with z along the outward normal. The atoms with lines are numbered, and the rest of the species and the slab's nearest atoms follow.", "cell_ang": [[11.97, 0.0, 0.0], [-4.981, 11.115, 0.0], [0.0, 0.0, 21.0]], "atoms": ["Cl1 0.00 0.00 0.00", "S2 -2.16 1.94 0.46", "O3 -3.00 0.81 0.08", "Cl4 -3.68 3.73 0.84", "Zr5 -0.62 -1.19 -2.29", "O6 -1.64 2.72 -0.75", "Zr7 -3.81 0.06 -2.08", "O -2.55 -1.70 -1.84", "O -3.82 -0.38 -4.10", "O -5.01 -1.52 -1.42", "O -1.81 0.63 -2.47", "O -0.25 -3.21 -2.90", "O 0.63 0.37 -3.13", "O 1.42 -1.74 -1.71", "O -1.02 -1.30 -4.47", "O -4.42 2.15 -1.64", "O -5.88 0.48 -2.89", "Zr -0.44 2.15 -2.58", "Zr -3.37 4.05 -1.88", "O -2.22 3.24 -3.36", "O 1.32 2.23 -1.48", "O -1.87 5.54 -1.79", "Zr 2.45 0.25 -1.77", "O -4.37 5.90 -1.45", "O 0.44 4.17 -2.93", "Zr 0.10 -3.14 -4.99", "Zr -5.53 0.54 -5.00", "Zr 0.28 0.28 -5.27", "Zr -6.90 -1.44 -2.38", "Zr -3.88 -3.38 -1.86", "Zr -6.34 2.49 -2.42"]}, "run_times": ["the ground state of a slab in VASP, in PBEsol and then r²SCAN and then HSE06, with its answer to a field (112 atoms): 3,005 s on 16 vCPUs (AMD EPYC).", "a core hole of a slab in VASP, in PBEsol and then r²SCAN and then HSE06, 7 runs (112 atoms): 1,065 to 2,167 s each on 16 vCPUs (AMD EPYC, Intel Xeon)."]}